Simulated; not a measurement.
{"formula": "CoAs2O4", "space_group": "P4_2/m", "property": "band gap and magnetic moments under pressure", "method": {"name": "r²SCAN+U (U = 2.3 eV on Co), from cells of slightly less and more volume with the shape and atoms relaxed, at 0 K", "program": "dft", "known_error": "In our tests of r²SCAN on nine mostly stiff crystals without moments, the gap's dE/d ln V was on average 1.0 eV from the measured one and its dE/dP 7 meV per GPa, though a soft crystal's error per GPa can be many times that, and those tests say nothing of a magnet's slopes."}, "notes": ["The remaining notes are on the crystal's structure and ground state.", "In our tests on oxides, the gap in r²SCAN with a U missed measured ones by 0.5 eV on average, and was about as often too wide as too narrow.", "r²SCAN+U can choose the wrong magnetic order, or give one to a crystal that really has none.", "With a U, an order of the d orbitals can distort a crystal far more than it really does."], "caution": "Some of these results are doubtful; see the notes after them.", "values": {"gap_slope_with_pressure_meV_per_GPa": null, "gap_slope_with_log_volume_eV": null, "least_direct_gap_slope_with_log_volume_eV": 2.93, "log_moment_slope_with_log_volume": 0.01, "hydrostatic_bulk_modulus_GPa": 65.1}, "structure": {"cell": {"a": 8.382, "c": 5.649}, "sites": [["Co", "4i", 0, 0.5, 0.2468], ["As", "4j", 0.1705, 0.1851, 0], ["As", "4j", 0.3266, 0.6897, 0], ["O", "4j", 0.1387, 0.39, 0], ["O", "4j", 0.3615, 0.8932, 0], ["O", "8k", 0.1815, 0.6859, 0.2492]], "relaxed_in": "r²SCAN+U (U = 2.3 eV on Co)", "starting_structure": "a calculated one from the Materials Project"}, "ground_state": {"method": "r²SCAN+U", "program": "dft", "energy_above_hull_meV_per_atom": 0, "band_gap_eV": 3.0, "magnetic_order": "antiferromagnetic"}, "notes_on_the_results": {"notes": ["With 2% less and more volume (steps of 0.02 in ln V), and the shape and atoms relaxed, in the same magnetic order, the pressure changes by +1.38 and −1.23 GPa, which is a bulk modulus of 65.1 GPa. Each 1% of volume changes a by 0.38% and c by 0.25%.", "The r²SCAN+U gap changes by −62 meV when squeezed and by +49 meV when stretched. Those make no single slope, as the top of the valence bands moves to another k-point when stretched. The squeezed side alone gives a dE/d ln V of 3.10 eV and the stretched side 2.47, and neither counts as a result.", "The least direct gap changes by −62 meV when squeezed and by +55 meV when stretched, so its dE/d ln V is 2.93 eV and its dE/dP is −44.9 meV per GPa.", "The integral of the spin density's size, which is 0.43 μB per atom, changes by −0.02% when squeezed and by +0.02% when stretched, so d ln m/d ln V is 0.01.", "The remaining notes are on the crystal's structure and ground state.", "The crystal's structure is within 0.1 Å of space group P4_2/mbc.", "The crystal's relaxation began in space group P4_2/mbc with 28 atoms in the primitive cell, and didn't keep that symmetry."]}, "run_times": {"this_property": ["r²SCAN+U relaxation in a fixed cell, 5 runs (28 atoms, 128 k-points, spin-polarised): from 57 s (1 step) to 3.0 min (7 steps) on 16 vCPUs (AMD EPYC), summing to 9.9 min.", "r²SCAN+U single point with band energies, 3 runs (28 atoms, 128 k-points, spin-polarised): from 53 s to 58 s (both of those: bands at 62 k-points) on 16 vCPUs (AMD EPYC), summing to 2.8 min.", "Together these used 3.4 vCPU-hours."]}}